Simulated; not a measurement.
{"material": "amorphous Zr₈₃Hf₁₇ oxide", "family": "amorphous high-κ oxides", "design": {"base": "Zr", "second": "Hf", "second_percent": 17, "third": null, "third_percent": 0, "fourth": null, "fourth_percent": 0, "nitrogen": 0}, "nominal_atomic_percent": {"Hf": 5.67, "O": 66.67, "Zr": 27.67}, "method": "One cell of this glass, which learned potentials quenched from the melt and DFT then relaxed. One cell's values scatter about the glass's. Springs kept the hot anions from pairing. So fast a quench leaves more disorder than a real glass has, and the composition may really crystallise or unmix. VASP then calculated the cells in r²SCAN+rVV10 at one k-point, without spin. A cell counts as relaxed if no force is over 0.15 eV/Å. A learned potential proposes how the ions follow a strain or a field, and directions in which it slides are pinned. That can leave one cell's modulus a fifth too high. The moduli are Voigt's averages, an upper bound. Neighbours are counted within 1.32 times the cation's usual distance to its three nearest anions, and their means are over the cations. The mean bond length averages each kind of bond's median. The formation energy is from the elements' crystals and molecules, whose runs had their own cutoff and k-meshes, with no correction. The electrons' responses are plain r²SCAN's. The spectrum is of independent electrons on a finer mesh, with the empty bands raised by HSE06's shift. Tauc's line is fitted where α is 30,000 to 200,000 per cm, and no gap is given where it ends well below the cells' lowest transitions. The index is at 633 nm, from ε∞ in a finite field, with that spectrum's dispersion.", "check_against_measurements": {"summary": "Against measurements on dense films and bulk glasses of oxides and oxynitrides, this method's mean error, and its root-mean-square error in a change, were: density 1% low and 5% (45 cases); Young's modulus 18% low and 21% (29 cases); index 1% high and 3% (34 cases); dielectric constant κ 3% low and 37% (76 cases); Tauc gap 13% low and 23% (31 cases, and 1 with no value). Over amorphous materials of all sorts, they were 1% high and 2% for 50 bond lengths, and 1% high and 13% for 53 coordination numbers. No formation energy or thermal conductivity was compared.", "properties": {"density": {"bar": "met", "least_change_taken_as_resolved": "12%"}, "Young's modulus": {"bar": "missed, with an error in a change of 21% (23% among films), against a bar of 11% and 64% for predicting no change", "least_change_taken_as_resolved": "26%"}, "refractive index": {"bar": "missed, with an error in a change of 4.1% among films, against a bar of 3.5% and 19% for predicting no change", "least_change_taken_as_resolved": "7%"}, "dielectric constant κ": {"bar": "missed, with an error in a change of 37% (45% among films), against a bar of 15% and 90% for predicting no change", "least_change_taken_as_resolved": "57%"}, "Tauc gap": {"bar": "missed, with an error in a change of 23%, against a bar of 9% and 39% for predicting no change", "least_change_taken_as_resolved": "26%"}, "mean bond length": {"bar": "missed, with an error in a change of 2.7% among films, against a bar of 2% and 22% for predicting no change", "least_change_taken_as_resolved": "4%"}, "mean coordination number": {"bar": "missed, with an error in a change of 13% (15% among films), against a bar of 10% and 69% for predicting no change", "least_change_taken_as_resolved": "17%"}}}, "known_limit": "In the comparison with measurements, five of nine films with much La or Zr had a calculated κ of 1.6 to 1.8 times the measured one, though two of LaLuO₃ had a third too little. So a rise in κ that comes from adding either may not be real.", "atoms_in_the_cell": {"Hf": 5, "O": 66, "Zr": 28}, "density_g_per_cm3": 5.991, "youngs_modulus_gpa": 136.992, "mean_coordination": 6.455, "mean_bond_length_angstrom": 2.124, "formation_energy_ev_per_atom": -3.671, "bulk_modulus_gpa": 109.834, "shear_modulus_gpa": 53.011, "failures": [], "structure_from_the_learned_potential": {"cubic_cell_side_angstrom": 10.745, "positions_angstrom": {"Hf": [[7.874, 5.566, 6.314], [5.651, 8.716, 1.221], [8.204, 10.459, 0.498], [9.415, 4.975, 3.067], [10.111, 10.15, 5.769]], "O": [[9.901, 4.955, 6.658], [8.5, 9.25, 7.216], [7.356, 1.522, 10.386], [7.55, 9.165, 1.873], [8.924, 6.79, 2.353], [2.269, 5.944, 7.123], [0.419, 2.499, 1.186], [3.225, 0.72, 4.0], [3.044, 4.579, 10.704], [3.063, 8.624, 6.884], [3.351, 5.227, 2.506], [6.505, 9.743, 10.294], [5.43, 2.608, 5.209], [1.966, 0.08, 1.337], [2.59, 3.779, 4.91], [0.619, 8.311, 1.96], [5.343, 10.59, 5.728], [8.209, 4.537, 4.655], [10.545, 3.39, 3.904], [1.592, 1.138, 9.16], [9.435, 0.114, 9.556], [7.523, 9.885, 4.609], [9.344, 5.369, 10.676], [1.539, 6.711, 0.301], [4.804, 8.122, 5.215], [0.054, 6.947, 8.977], [2.878, 8.171, 9.503], [0.38, 9.633, 7.458], [8.483, 3.482, 1.974], [2.765, 2.683, 2.606], [6.119, 4.412, 10.286], [0.35, 5.289, 1.991], [6.074, 7.027, 0.077], [1.258, 9.587, 5.068], [6.343, 1.389, 8.056], [5.285, 10.29, 2.77], [9.9, 0.185, 1.532], [4.128, 9.953, 0.501], [10.59, 0.968, 4.412], [3.881, 3.136, 7.891], [4.666, 5.513, 4.9], [5.996, 7.463, 2.91], [7.861, 3.331, 7.097], [7.43, 7.29, 5.412], [0.874, 9.491, 10.087], [4.259, 6.028, 8.821], [2.315, 6.678, 4.713], [7.565, 1.056, 2.074], [10.607, 6.161, 4.447], [5.811, 7.744, 7.681], [9.738, 8.679, 4.437], [6.005, 5.136, 7.109], [9.614, 2.953, 9.193], [8.216, 6.179, 8.263], [9.085, 8.498, 10.62], [9.355, 1.101, 6.783], [5.728, 4.487, 2.16], [5.382, 2.149, 2.79], [8.141, 1.856, 4.397], [2.943, 8.737, 3.343], [2.297, 0.995, 6.383], [0.702, 3.019, 6.317], [3.953, 7.418, 1.355], [4.775, 1.844, 0.391], [3.953, 0.053, 8.459], [1.155, 4.3, 8.845]], "Zr": [[4.721, 5.477, 0.746], [6.631, 2.835, 1.176], [9.902, 4.908, 8.853], [9.821, 8.781, 8.767], [10.256, 6.957, 0.647], [2.033, 2.519, 7.839], [6.344, 0.813, 4.116], [4.076, 7.002, 3.512], [0.541, 0.752, 0.102], [9.38, 2.872, 5.699], [1.707, 1.913, 4.644], [6.339, 6.165, 9.057], [1.774, 4.064, 1.455], [5.675, 3.054, 7.079], [2.264, 6.061, 9.257], [1.147, 5.14, 5.618], [9.451, 1.779, 2.722], [4.175, 6.719, 6.685], [3.828, 0.778, 1.97], [8.399, 1.636, 8.524], [6.596, 9.025, 6.308], [7.912, 8.114, 3.519], [0.879, 7.975, 3.897], [3.403, 9.766, 5.173], [5.319, 0.532, 9.712], [2.284, 9.745, 8.392], [4.372, 3.786, 3.735], [2.311, 8.682, 0.74]]}}, "structure_relaxed_by_dft": {"cubic_cell_side_angstrom": 10.766, "positions_angstrom": {"Hf": [[7.881, 5.564, 6.324], [5.664, 8.733, 1.219], [8.222, 10.476, 0.502], [9.44, 4.975, 3.065], [10.143, 10.171, 5.784]], "O": [[9.919, 4.948, 6.674], [8.525, 9.272, 7.222], [7.372, 1.526, 10.408], [7.566, 9.182, 1.877], [8.936, 6.797, 2.364], [2.273, 5.977, 7.148], [0.452, 2.513, 1.171], [3.227, 0.716, 4.008], [3.067, 4.609, 10.73], [3.084, 8.654, 6.905], [3.367, 5.245, 2.511], [6.517, 9.768, 10.324], [5.429, 2.615, 5.227], [1.975, 0.084, 1.33], [2.582, 3.805, 4.909], [0.622, 8.322, 1.971], [5.356, 10.612, 5.739], [8.252, 4.546, 4.665], [10.555, 3.381, 3.897], [1.56, 1.134, 9.161], [9.448, 0.112, 9.573], [7.531, 9.897, 4.614], [9.383, 5.382, 10.704], [1.539, 6.722, 0.305], [4.816, 8.15, 5.213], [0.048, 6.965, 8.998], [2.882, 8.182, 9.527], [0.384, 9.648, 7.479], [8.501, 3.484, 1.982], [2.78, 2.692, 2.615], [6.13, 4.423, 10.309], [0.357, 5.301, 2.0], [6.081, 7.045, 0.069], [1.262, 9.603, 5.09], [6.355, 1.382, 8.074], [5.298, 10.307, 2.772], [9.915, 0.201, 1.529], [4.135, 9.963, 0.504], [10.612, 0.967, 4.42], [3.877, 3.137, 7.909], [4.683, 5.527, 4.905], [6.006, 7.471, 2.907], [7.866, 3.326, 7.097], [7.458, 7.294, 5.421], [0.874, 9.507, 10.115], [4.266, 6.053, 8.827], [2.333, 6.71, 4.75], [7.572, 1.054, 2.081], [10.642, 6.166, 4.455], [5.833, 7.75, 7.678], [9.761, 8.695, 4.455], [6.01, 5.136, 7.115], [9.628, 2.966, 9.203], [8.223, 6.169, 8.274], [9.114, 8.529, 10.652], [9.391, 1.103, 6.796], [5.743, 4.484, 2.173], [5.391, 2.15, 2.804], [8.156, 1.855, 4.411], [2.939, 8.761, 3.346], [2.296, 1.007, 6.383], [0.706, 3.027, 6.314], [3.961, 7.435, 1.36], [4.789, 1.836, 0.405], [3.933, 0.079, 8.507], [1.163, 4.309, 8.85]], "Zr": [[4.747, 5.495, 0.76], [6.643, 2.827, 1.192], [9.932, 4.925, 8.871], [9.845, 8.802, 8.789], [10.277, 6.981, 0.657], [2.025, 2.516, 7.851], [6.355, 0.817, 4.125], [4.081, 7.027, 3.515], [0.537, 0.757, 0.104], [9.408, 2.878, 5.711], [1.708, 1.933, 4.636], [6.338, 6.166, 9.071], [1.791, 4.088, 1.461], [5.674, 3.054, 7.103], [2.276, 6.08, 9.275], [1.149, 5.163, 5.652], [9.459, 1.776, 2.74], [4.176, 6.746, 6.677], [3.833, 0.77, 1.981], [8.418, 1.641, 8.535], [6.615, 9.044, 6.32], [7.924, 8.126, 3.528], [0.881, 7.991, 3.912], [3.408, 9.793, 5.18], [5.332, 0.537, 9.735], [2.285, 9.759, 8.414], [4.388, 3.796, 3.75], [2.313, 8.7, 0.747]]}}, "run_times": ["melt and quench on the learned potential PET-MAD-S 1.6 (with VASP's single points, to correct its pressure), 6 runs (99 to 102 atoms): 4,863 to 7,827 s each on 4 vCPUs (AMD EPYC).", "r²SCAN+rVV10 relaxation in VASP, 6 runs (99 to 102 atoms): 268 to 1,756 s each on 16 vCPUs (AMD EPYC, Intel Xeon).", "r²SCAN response to a field in VASP, 4 runs (99 to 102 atoms): 1,008 to 2,651 s each on 16 vCPUs (AMD EPYC, Intel Xeon).", "r²SCAN+rVV10 force constants in VASP, 4 runs (99 to 102 atoms): 640 to 883 s each on 16 vCPUs (AMD EPYC).", "r²SCAN+rVV10 elastic constants in VASP, 6 runs (99 to 102 atoms): 757 to 1,436 s each on 16 vCPUs (AMD EPYC, Intel Xeon).", "HSE06 levels in VASP, 4 runs (99 to 102 atoms): 168 to 373 s each on 16 vCPUs (AMD EPYC, Intel Xeon).", "r²SCAN optical spectrum in VASP, 4 runs (99 to 102 atoms): 708 to 1,038 s each on 16 vCPUs (AMD EPYC)."]}